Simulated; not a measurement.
{"formula": "Sc2S3", "space_group": "C2/m", "property": "point defect", "of": {"defect": "Mg on Sc's site", "site": ["Sc", "2d", 0, 0.5, 0.5]}, "method": {"name": "HSE06 supercell at one k-point, with the atoms held where r²SCAN left them after a search in PBEsol, and corrected for its size", "program": "VASP 6.6.1, with our DFT code for the band gap and the permittivities, and pydefect 0.10.1 for the correction"}, "notes": ["This Mg has no valence electron left to give once the defect's charge is −1, so at +1 the further holes are on the host's atoms. Only the nearest neighbours are listed, so longer bonds may be left out.", "The remaining notes are on the crystal's structure and ground state.", "The gap in r²SCAN is typically 20 to 30% too narrow, by our tests."], "caution": "Some of these results are doubtful; see the notes after them.", "structure": {"cell": {"a": 6.404, "b": 11.076, "c": 6.37, "beta": 109.55}, "sites": [["Sc", "2a", 0, 0, 0], ["Sc", "2d", 0, 0.5, 0.5], ["Sc", "4g", 0, 0.3328, 0], ["S", "4i", 0.2622, 0, 0.7556], ["S", "8j", 0.2487, 0.338, 0.7595]], "relaxed_in": "r²SCAN", "starting_structure": "a calculated one from the Materials Project"}, "values": {"host_band_gap_eV": 1.92, "stable_charges": [1, -1], "further_charges_may_be_stable": true, "transition_levels": [{"charges": "+1/-1", "above_valence_band_eV": 0.11, "below_conduction_band_eV": 1.81}]}, "ground_state": {"method": "r²SCAN", "program": "our DFT code", "energy_above_hull_meV_per_atom": 0, "magnetic_order": "none"}, "notes_on_the_results": {"notes": ["Charges from +1 to −1 were calculated, in a supercell of 50 atoms whose images lie 10.4 Å apart. There, at one mean-value k-point, away from Γ, VASP relaxed eleven defect structures with PBEsol, and then, with r²SCAN, the best at each charge that the defect held. A relaxation stops, often at its first step in the second functional, once it is predicted to gain under 4 meV more in the first or 8 meV in the second, and that gain is counted. One that runs out of steps may have up to 50 meV left. The size correction (after Kumagai and Oba) uses a static permittivity of 20 to 22 by axis. Of three sites it is on the one that is lowest at a charge of −1, by 0.12 and 0.18 eV in PBEsol. Its other charges were started only there, and on another site its levels may differ.", "VASP then ran HSE06 on three of the defect's structures and on the perfect cell, with the atoms held. Those are the states that were stable in r²SCAN or might become so, and the hybrid hasn't tested any other charge. The valence-band top is the perfect cell's highest level, moved by r²SCAN's step from its k-point to the true top, and the gap of 1.9 eV is HSE06's by our DFT code.", "As the Fermi level rises through the gap, the defect's charge goes from +1 to −1. (+1/−1) lies 0.11 eV above the valence-band top and 1.81 eV below the conduction-band bottom. It takes more than one electron at once, but there the charge 0 lies 0.09 eV higher by a hydrogen-like estimate, so near that a negative U isn't shown.", "Counting from the valence-band top, the study from r²SCAN's energies, in the same gap, has (0/−1) shallow, about 0.018 eV from the valence-band top by a hydrogen-like model.", "At a charge of −1, it has 6 S at 2.60 Å, where Sc had 6 S at 2.59 Å. At a charge of +1, it has 6 S at 2.38 to 2.78 Å, where Sc had 6 S at 2.59 Å, and lies 0.5 Å off the site, and 2 S atoms have moved 0.7 Å towards the defect's site, and two S have formed a bond of 2.16 Å.", "In HSE06 some of the charge is in a band at a charge of 0, so that state is left out.", "A charge of 0 came out stable in r²SCAN, and here its energy is only an estimate, so the level that skips it may be false.", "The level (+1/−1) lies so near the valence-band top that the charge +1 may not be stable.", "Another form of this crystal is 4 meV per atom lower, so this one may be unstable to a distortion that this supercell can't hold."], "on_the_method": {"known_error": "Only two deep acceptors' levels were checked, which were 0.06 and 0.13 eV deeper than measured."}}, "run_times": {"this_property": ["Our DFT code, r²SCAN single point (10 atoms, 36 k-points): 8 s on 4 vCPUs (AMD EPYC).", "Our DFT code, HSE06 single point with band energies (10 atoms, 80 k-points, bands at 2 k-points): 86 s on 16 vCPUs (AMD EPYC).", "Our DFT code, r²SCAN single point with band energies (10 atoms, 100 k-points, bands at 4 k-points): 8 s on 4 vCPUs (AMD EPYC).", "Our DFT code, r²SCAN DFPT Γ-point phonons, permittivity and Born charges with their ground state (10 atoms, 80 k-points, further k-points of its own for the field's response): 44 s on 16 vCPUs (AMD EPYC).", "pydefect, finite-size charge corrections, 18 runs: 2 to 3 s each on 4 vCPUs (AMD EPYC), summing to 43 s.", "Its runs, timed or not, include those on the perfect crystal, and the semilocal search for the defect's structures."]}}